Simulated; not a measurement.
{"formula": "MgAl2S4", "space_group": "Pnma", "property": "point defect", "of": {"defect": "Al on S's site", "site": ["S", "4c", 0.0739, 0.25, 0.7711]}, "method": {"name": "r²SCAN supercell at one k-point, searched from several starting structures in PBEsol, corrected for its size, and set against HSE06's band edges", "program": "VASP 6.6.1, with our DFT code for the band edges and the permittivity, and pydefect 0.10.1 for the correction", "known_error": "This sort of defect wasn't checked systematically, but donors' levels deeper than 0.1 eV were 0.4 eV from measured ones on average, and anion vacancies' 0.6 eV; formation energies were 0.5 eV off for Schottky and Frenkel pairs, nearly all in halides, and a like calculation of neutral oxygen vacancies was 0.8 eV off."}, "notes": ["The remaining notes are on the crystal's structure and ground state.", "The gap in r²SCAN is typically 20 to 30% too narrow, by our tests."], "caution": "Some of these results are doubtful; see the notes after them.", "structure": {"cell": {"a": 12.549, "b": 7.234, "c": 5.925}, "sites": [["Mg", "4c", 0.2347, 0.25, 0.4979], ["Al", "4a", 0, 0, 0], ["Al", "4c", 0.4149, 0.25, 0.91], ["S", "4c", 0.0739, 0.25, 0.7711], ["S", "4c", 0.4158, 0.25, 0.2868], ["S", "8d", 0.158, 0.5048, 0.2396]], "relaxed_in": "r²SCAN", "starting_structure": "a measured one from the Crystallography Open Database"}, "values": {"host_band_gap_eV": 4.06, "stable_charges": [3, 2, 1, 0, -1, -2, -3], "further_charges_may_be_stable": true, "transition_levels": [{"charges": "+3/+2", "above_valence_band_eV": 1.86, "below_conduction_band_eV": 2.2}, {"charges": "+2/+1", "above_valence_band_eV": 2.07, "below_conduction_band_eV": 1.99}, {"charges": "+1/0", "above_valence_band_eV": 2.87, "below_conduction_band_eV": 1.19}, {"charges": "0/-1", "above_valence_band_eV": 3.27, "below_conduction_band_eV": 0.79}, {"charges": "-1/-2", "above_valence_band_eV": 3.61, "below_conduction_band_eV": 0.45}, {"charges": "-2/-3", "above_valence_band_eV": 3.83, "below_conduction_band_eV": 0.23}], "formation_energy_with_fermi_level_at_valence_band_top_eV": {"+3": -2.91, "+2": -1.05, "+1": 1.01, "0": 3.89, "-1": 7.16, "-2": 10.77, "-3": 14.61}, "formation_energy_with_fermi_level_in_mid_gap_eV": 3.01, "growth_for_these_energies": {"favours_the_defect": "most", "chemical_potentials_from_elements_at_0_K_eV": {"Al": 0.0, "S": -2.15}, "in_equilibrium_with": ["elemental Al", "solid MgS from the Materials Project"]}, "opposite_growth": {"chemical_potentials_from_elements_at_0_K_eV": {"Al": -3.23, "S": 0.0}, "in_equilibrium_with": ["elemental S", "solid MgS from the Materials Project"], "adds_to_formation_energy_eV": 5.38}, "unpaired_electrons": {"+3": 0, "+2": 1, "+1": 0, "0": 1, "-1": 0, "-2": 1, "-3": 0}, "capture_of_a_carrier": {"charge_before": 1, "captures": "hole", "zero_phonon_line_eV": 2.07, "relaxation_energy_eV": 0.79, "mean_phonon_energy_meV": 35, "huang_rhys_factor": 22.6, "classical_barrier_to_nonradiative_capture_eV": 0.51, "emission_peak_if_radiative_eV": 1.27, "emission_width_at_300_K_eV": 0.51}}, "ground_state": {"method": "r²SCAN", "program": "our DFT code", "energy_above_hull_meV_per_atom": 0, "magnetic_order": "none"}, "notes_on_the_results": {"notes": ["Charges from +3 to −3 were calculated, in a supercell of 112 atoms whose images lie 13.9 Å apart. There, at one mean-value k-point, away from Γ, VASP relaxed 25 defect structures with PBEsol, and then, with r²SCAN, the best at each charge that the defect held. A relaxation stops, often at its first step in the second functional, once it is predicted to gain under 4 meV more in the first or 8 meV in the second, and that gain is counted. One that runs out of steps may have up to 50 meV left. The size correction (after Kumagai and Oba) uses a static permittivity of 9.3 to 10.1 by axis. Of three sites it is on the one that is lowest at a charge of −3, by 0.38 and 0.57 eV in PBEsol. Its other charges were started only there, and on another site its levels may differ.", "Aligned by the mean electrostatic potential, HSE06's valence-band top lies 0.44 eV below r²SCAN's, and its conduction-band bottom 0.08 eV above r²SCAN's, whose gap is 3.53 eV with the supercell's settings. Unless it is said below, a deep level stays put while those edges move, so its depth changes by that edge's shift.", "At a charge of −3, it has 4 Al at 2.50 to 2.59 Å and 1 Mg at 2.81 Å, where S had 3 Al at 2.27 to 2.44 Å and 1 Mg at 2.59 Å, and lies 0.8 Å off the site, and one Al atom has moved 1.3 Å towards the defect's site. At a charge of −2, with one unpaired electron and 45% of the atoms' spin on two Al and one S, it has 4 Al at 2.54 to 2.62 Å, 1 Mg at 2.95 Å and 2 S at 3.04 Å, where S had 3 Al at 2.27 to 2.44 Å and 1 Mg at 2.59 Å, and lies 0.9 Å off the site, and one Al atom has moved 1.2 Å towards the defect's site. At a charge of −1, it has 3 Al at 2.50 to 2.63 Å, 1 S at 2.65 Å and 1 Mg at 2.71 Å, where S had 3 Al at 2.27 to 2.44 Å and 1 Mg at 2.59 Å, and lies 0.7 Å off the site. At a charge of 0, with one unpaired electron and 54% of the atoms' spin on two Al and one S, it has 1 S at 2.54 Å, 3 Al at 2.63 to 2.71 Å and 1 Mg at 2.82 Å, where S had 3 Al at 2.27 to 2.44 Å and 1 Mg at 2.59 Å, and lies 0.7 Å off the site. At a charge of +1, it has 2 S at 2.35 to 2.50 Å and 3 Al at 2.51 to 2.81 Å, where S had 3 Al at 2.27 to 2.44 Å and 1 Mg at 2.59 Å (of which 1 Mg is now 3.54 Å away), and lies 1.2 Å off the site, and one Al atom has moved 0.9 Å off its site.", "At a charge of +1 the defect can capture a hole from the valence-band top, which frees 2.07 eV. The atoms then move, by 5.5 amu^½ Å in mass-weighted distance, and give 0.79 eV to phonons, so the emission peaks at 1.27 eV. Of that relaxation, 0.14 eV is the correction for the cell's size, mostly for the ions' polarisation beyond it. The motion and its forces are only those within the cell. By the forces that set off that motion, the phonons' mean energy is 35 meV, and so the Huang–Rhys factor is 23. That makes the band 0.39 eV wide at half its height in the cold, and 0.51 eV at 300 K. The two states' parabolas cross 0.51 eV up, which is the classical barrier to capture without light. Any error in HSE06's gap passes into these energies. Stiff modes rule the phonons' mean energy, so the Huang–Rhys factor is a lower bound. The hole is taken from its band's edge, though by this method it first traps itself in this crystal, by 0.26 eV, which would lower the zero-phonon line by as much. In our tests in GaN, this method's emission peaks were 0.15 to 0.9 eV too low.", "That near the conduction-band bottom, and at so high a charge, (−2/−3) may not lie in the gap at all, given the error of the correction for the cell's size.", "A separate search, for the crystal's doping limits, found this defect lower, with a formation energy at the valence-band top of −5.51 eV at a charge of +5, −4.08 eV at +4, −3.21 eV at +3, −1.55 eV at +2, 0.57 eV at +1 and 6.43 eV at −1, though perhaps on another site. So a stable charge or a level may be missing or wrong here.", "With the Fermi level less than 0.97 eV above the valence-band top its energy is below zero, so it would form until it had pushed the Fermi level back.", "The charges +2 and −2 are stable by 0.11 eV at most, which is within this method's error, so they may not all be stable. Its structure at a charge of +3 and +2 isn't described here, and may differ by bonds that are broken or made. No charge more positive than +3 was calculated, though it may reach one, so a level may be missing, and the formation energy too high. Only the nearest neighbours are listed, so longer bonds may be left out. HSE06 often makes so wide a gap too narrow, by a few tenths of an eV or, in the widest, by over 2 eV, so levels may lie further from one edge or both than is given, and one just inside the true gap may be missed. The edges' error also passes into the formation energies of charged states, and of those with a shallow or localised carrier.", "The remaining notes are on the crystal's structure and ground state.", "Only estimates put some other structures of this formula higher, so one may still be lower. They rest on stored DFT results in ABINIT's r²SCAN, shifted by a fit to the scale of our DFT code's r²SCAN. Only the shift depends on structures that a learned potential relaxed."]}, "run_times": {"this_property": ["Our DFT code, r²SCAN single point (28 atoms, 16 k-points): 13 s on 4 vCPUs (AMD EPYC).", "Our DFT code, HSE06 single point with band energies (28 atoms, 18 k-points, bands at 4 k-points): 3.2 min on 16 vCPUs (AMD EPYC).", "Our DFT code, r²SCAN single point with band energies (28 atoms, 40 k-points, bands at 4 k-points): 18 s on 4 vCPUs (AMD EPYC).", "Our DFT code, r²SCAN DFPT Γ-point phonons, permittivity and Born charges with their ground state (28 atoms, 16 k-points, further k-points of its own for the field's response): 67 s on 16 vCPUs (AMD EPYC).", "pydefect, finite-size charge corrections, 30 runs: 2 to 4 s each on 4 vCPUs, summing to 72 s.", "Its runs, timed or not, include those on the perfect crystal, and any on an element, but not those behind its hull of competing phases."]}}